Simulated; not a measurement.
{"formula": "AgZnGaF6", "space_group": "P-31c", "property": "effective masses", "method": {"name": "r²SCAN without spin–orbit coupling or phonons, as the bare bands' conductivity masses, averaged over each edge's carriers at 300 K", "program": "The DFT code and BoltzTraP2 26.3.1", "known_error": "We have no test on bands as narrow as its holes', whose masses depend strongly on the functional, and whose real carriers often hop as small polarons, while in our tests the electrons' masses of 12 semiconductors were 8% off HSE06's."}, "notes": ["A carrier's mass is the harmonic mean over directions.", "The distance to the next band is the least at one k-point, among the states within 0.1 eV of the edge.", "Spin–orbit coupling splits a degenerate valence top, and can make the holes' density-of-states mass lighter.", "The remaining notes are on the crystal's structure and ground state.", "r²SCAN puts Cu's and Ag's filled d levels too high, so such a compound's gap is typically 1 to 2 eV too narrow, and can close."], "structure": {"cell": {"a": 5.252, "c": 10.24}, "sites": [["Ag", "2b", 0, 0, 0], ["Zn", "2c", "1/3", "2/3", 0.25], ["Ga", "2d", "2/3", "1/3", 0.25], ["F", "12i", 0.019, 0.3823, 0.6467]], "relaxed_in": "r²SCAN", "starting_structure": "a calculated one from the Alexandria database"}, "values": {"electron_mass_mₑ": 0.5, "electron_masses_by_direction_mₑ": {"in the ab plane": 0.49, "along c": 0.52}, "electron_density_of_states_mass_mₑ": 0.5, "effective_density_of_conduction_states_at_300_K_per_cm3": 8.9e+18, "conduction_bottom_at": "Γ", "distance_to_the_next_conduction_band_eV": 1.44, "hole_mass_mₑ": 5.5, "hole_masses_by_direction_mₑ": {"in the ab plane": 6.5, "along c": 4.2}, "hole_density_of_states_mass_mₑ": 18, "effective_density_of_valence_states_at_300_K_per_cm3": 1.9e+21, "valence_top_at": "Γ", "distance_to_the_next_valence_band_eV": 0.0}, "ground_state": {"method": "r²SCAN", "program": "dft", "energy_above_hull_meV_per_atom": 20, "magnetic_order": "none"}, "notes_on_the_results": {"notes": ["Two bands meet at the valence top."]}, "run_times": {"this_property": ["r²SCAN single point with band energies (18 atoms, 48 k-points, bands at 35 k-points): 20 s on 4 vCPUs (Intel Xeon).", "r²SCAN single point with band energies, 4 runs (18 atoms, 48 k-points): from 10 s (bands at 202 k-points) to 19 s (bands at 320 k-points) on 16 vCPUs (AMD EPYC), summing to 61 s.", "BoltzTraP2, band interpolation and Boltzmann transport (18 atoms, 5 bands, 466 irreducible k-points): 6 s on 4 vCPUs (AMD EPYC).", "Together these used 18 vCPU-minutes."]}}